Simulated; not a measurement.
{"formula": "In3VF6", "space_group": "Pnnm", "property": "band gap", "method": {"name": "HSE06, without phonons or spin–orbit coupling", "program": "dft", "known_error": "In our tests on 44 magnetic insulators of 3d metals, HSE06 missed the measured gap, mostly an edge of absorption, by 0.7 eV on average, and was usually too wide."}, "notes": ["The least direct gap is taken within one spin.", "HSE06 can hold up moments and open a false gap in a compound that is really a metal, as many with one d electron or a mixed valence are.", "HSE06 with spin–orbit coupling isn't set up here for magnets.", "Spin–orbit coupling, which is left out, may change this gap.", "Coordinates of k are in the reciprocal axes of the conventional cell.", "The remaining notes are on the crystal's structure and ground state.", "r²SCAN+U can choose the wrong magnetic order, or give one to a crystal that really has none."], "caution": "The crystal's structure or ground state is in some doubt; see the notes after the results.", "values": {"band_gap_eV": 2.07, "gap_type": "indirect", "valence_top_at": "Γ", "conduction_bottom_at": "zone-boundary point k = (0.5, 0.5, 0.5)", "least_direct_gap_eV": 2.12, "least_direct_gap_at": "Γ", "band_gap_with_spin_orbit_eV": null, "sizes_of_the_largest_moments_within_atomic_spheres_μB": {"V": 1.53}}, "structure": {"cell": {"a": 7.612, "b": 8.654, "c": 5.552}, "sites": [["In", "2a", 0, 0, 0], ["In", "4g", 0.4181, 0.2738, 0], ["V", "2c", 0, 0.5, 0], ["F", "4g", 0.1205, 0.2953, 0], ["F", "8h", 0.1572, 0.5733, 0.2461]], "relaxed_in": "r²SCAN+U (U = 1 eV on V)", "starting_structure": "a calculated one from the Alexandria database"}, "ground_state": {"method": "r²SCAN+U", "program": "dft", "energy_above_hull_meV_per_atom": 34, "band_gap_eV": 1.3, "magnetic_order": "ferromagnetic", "kind_of_order_is_decided_in_this_method": false}, "notes_on_the_results": {"notes": ["Both edges belong to the majority spin.", "The remaining notes are on the crystal's structure and ground state.", "The crystal's relaxation began in space group P2_1/c with 20 atoms in the primitive cell, and ended within 0.03 Å of the higher symmetry of space group Pnnm.", "The magnetic order is undecided, since the lowest states are too close to rank with confidence."]}, "run_times": {"this_property": ["HSE06 single point with band energies (20 atoms, 24 k-points, bands at 4 k-points, spin-polarised): 2.2 min on 16 vCPUs (AMD EPYC)."]}}